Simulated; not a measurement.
{"formula": "Ru3Sn7", "space_group": "Im-3m", "property": "surface energy and work function", "of": {"face": "(1 0 0)", "terminations": ["2 Sn, with RuSn4 at 0.85 Å beneath it as cut", "RuSn4, with Ru4Sn4 at 1.50 Å beneath it as cut"]}, "method": {"name": "r²SCAN on a slab", "program": "dft", "known_error": "In our r²SCAN tests, work functions were 0.2 eV too low on average and up to 0.7 (37 faces of 16 crystals), and five elements' mean surface energies within 21% of measurement; compounds' are untested."}, "notes": ["The surface stress is rough: in our test on one face of a metal, it went from 0.8 to 1.9 N/m with the mesh and the thickness.", "The cut breaks 13.6 Ru–Sn (2.75 to 2.76 Å) and 9.1 Sn–Sn (2.91 to 3.32 Å) bonds per nm², for the two new faces together.", "The slab's two sides differ, so its energy and stress are their means, and any pair of numbers is in the order of the terminations.", "The slab is bare and stoichiometric. A learned potential (PET-OMat) chose its cut and starting positions, from which r²SCAN relaxed it, with its middle held. A reconstruction may have been missed, and no other thickness was tried.", "The values leave out spin–orbit coupling."], "structure": {"cell": {"a": 9.397}, "sites": [["Ru", "12e", 0.345, 0, 0], ["Sn", "12d", 0.25, 0, 0.5], ["Sn", "16f", 0.1606, 0.1606, 0.1606]], "relaxed_in": "r²SCAN", "starting_structure": "a measured one from the Crystallography Open Database", "slab": {"atoms": 60, "thickness_A": 14.1, "surface_cell": {"a": 9.4, "b": 9.4, "gamma": 90.0}}}, "values": {"mean_surface_energy_J_per_m2": 1.27, "work_function_eV": [4.58, 4.32], "mean_tensile_surface_stress_averaged_over_directions_N_per_m": -0.7, "outer_atoms_move_out_from_slab_middle_A": [{"Sn": 0.06}, {"Ru": -0.6, "Sn": -0.08}]}, "ground_state": {"method": "r²SCAN", "program": "dft", "energy_above_hull_meV_per_atom": 0, "magnetic_order": "none"}, "notes_on_the_results": {"notes": ["Another cut of this face gives 1.26 J/m²."]}, "run_times": {"this_property": ["The learned potential PET-OMat, first guess at the structure, which DFT may not use (20 atoms): 13 s on 4 vCPUs (AMD EPYC).", "The learned potential PET-OMat, screening and relaxations of candidate slabs, 3 runs (at most 112 atoms): from 46 s (1 face) to 2.9 min (7 faces) on 16 vCPUs, summing to 4.5 min.", "r²SCAN relaxation in a fixed cell, 5 runs (cell with vacuum): from 43 s (40 atoms, 25 k-points, 6 steps) to 2.1 min (80 atoms, 12 k-points, 5 steps) on 16 vCPUs (AMD EPYC), summing to 6.7 min.", "r²SCAN single point, 9 runs: from 28 s (20 atoms, 490 k-points) to 3.3 min (20 atoms, 600 k-points) on 16 vCPUs (AMD EPYC), summing to 13 min.", "Together these used 6.5 vCPU-hours.", "These runs were for 5 cuts of its faces together."]}}